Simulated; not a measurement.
{"film": "amorphous In–Ga–Zn oxide (In:Ga:Zn = 2:1:2)", "defect": "an oxygen vacancy", "method": "Plane-wave PAW DFT in VASP 6.6.1, with the potentials In_d, Ga_d_GW, Zn, O and H, at 450 eV, in a periodic amorphous cell of about 72 metal atoms, made self-consistent at the one k-point (¼, ¼, ¼). Each run begins with a rough one in PBEsol, which in a charged cell gives a BRMIX warning, as it starts from neutral atoms. Every run is a single point at a structure that r²SCAN relaxed in our DFT code, in a cell that a learned potential had quenched. A defect's structure is a minimum from a search about one site. It needn't be the lowest there, nor its charge the stable one. The cell has one defect for about 100 O, and a uniform background cancels any charge. Its O are matched to the perfect film's by the least movement, which also names any vacant site, and a distance from the defect is from the nearest of that site and its H. The O K edge is the absorption of X-rays by one O's 1s electron, in the dipole approximation, as the mean of three polarisations. The cell is made self-consistent, without spin, with a whole 1s electron or half of one taken from that O and from the cell, in the meta-GGA r²SCAN or LAK. With that density held, the empty levels are found at four special k-points. A line's energy is its level, plus the cost in total energy of the whole hole in the same functional, plus one constant for each method, which puts crystalline ZnO's highest peak at 537.6 eV, the median of seven published spectra, which span 1.1 eV. Lines are Gaussians, 1 eV wide at half height, and there are no vibrations or excitations of a second electron. Everything is for 528 to 548 eV. The edge is where the cross-section first reaches 0.25 Mb, the mean energy is weighted by it, and a peak is a maximum that stands out by 3% of the highest. An initial-state shift is the depth of r²SCAN's 1s level with no hole, less the mean in the perfect cell. For that, the levels of the half of the atoms that lie furthest from the defect are aligned with the perfect cell's. The O is the hydroxyl's, or at a vacancy the one within 4 Å whose level the vacancy changes most, up or down. It's compared with the O at the same site of the perfect film. A film's spectrum would be the mean over all its O. The initial-state shifts aren't corrected for the charged defect's periodic images or background. In, Ga and Zn count as bonded to O within 2.65, 2.35 and 2.5 Å, and to H within 2.45, 2.2 and 2.25, and H to O within 1.3.", "film's_making": "The film is modelled by 7 cubic, periodic and stoichiometric cells of 161 atoms, with no surface and no hydrogen of their own. A learned potential cooled each from a melt, at 10 K/ps from 1,900 to 700 K, at no pressure. 1 more of this film's cells was dropped for beginning to crystallise. r²SCAN relaxed the cells to zero pressure, though a cube keeps a shear stress of about 1 GPa, and aged them: it put a vacancy (neutral, and +2) or a proton at each O, or a hydride beside each metal atom, relaxed, undid that and relaxed again, and kept any form that was over 0.04 eV lower with no O–O or metal–metal bond. A wider search can still find lower ones. A sputtered or ALD film isn't made so, and its structure may differ.", "known_errors": "At three sites in r²SCAN with a whole hole, a 3×3×3 mesh in place of the four k-points changed the cross-section by 1% on average, and moved the edge and peaks by at most 0.1 eV, though a faint peak can come or go. No larger cell was tried, and no second code has repeated a spectrum.", "lab_check": "Six measured peaks of crystalline β-Ga₂O₃, In₂O₃ and Mg(OH)₂ were compared with our nearest ones. On the scale that we had fixed beforehand, from the highest peaks of ZnO and MgO, r²SCAN's with a whole hole were 1.0 eV off on average, or 30% of the peaks' spacing, which misses our bar of 15%. That matched different peaks of MgO, so after seeing the spectra we set the scale here on ZnO alone. On it the miss is 0.5 eV (15%) with a whole hole in either functional, which is no fresh test. Half a hole does as well on the oxides, but gives no separate first peak in the hydroxide. The heights weren't checked, and we found no measured spectrum of a film like these or of a defect.", "series": "O K edges: oxygen vacancies in amorphous In–Ga–Zn oxide (In:Ga:Zn = 2:1:2)", "cell": {"name": "cell 2, site 97", "atoms_with_no_defect": "In28 Ga14 Zn28 O91", "side_Å": 12.71, "film's_density_g/cm³": 6.03}, "charge": "+2", "metals_about_the_vacant_site_in_the_perfect_film": "In2Zn", "atoms_within_4_Å_of_the_defect_or_described_below,_by_their_numbers_in_this_cell,_xyz_in_Å": "the vacant site: 0.00 0.00 0.00; In 1: 0.17 1.17 -1.70; O 80: 1.27 1.90 0.27; In 6: 1.13 -2.14 0.02; O 96: -1.87 1.39 -0.91; O 83: 2.11 -0.78 1.22; Zn 53: -2.32 0.92 0.96; O 81: -2.38 -1.02 1.00; O 132: -0.32 -2.67 -1.39; Ga 32: 2.72 0.95 1.01; O 134: 0.10 -0.18 -3.30; O 70: -1.28 1.80 2.47; O 109: -0.51 -2.98 1.41; Zn 51: 0.25 2.83 1.81; O 94: 2.65 -1.70 -1.54; Ga 39: -1.78 -1.95 2.45; O 133: -0.11 3.17 -1.78; O 152: 2.37 1.41 -2.67; O 73: 1.63 0.90 3.43; Zn 58: -0.19 0.80 3.87; Zn 66: -1.79 3.50 -0.74", "about_this_form": ["A wider search in r²SCAN has since found a lower form at this site and charge."], "O": "atom 80", "is": "the most changed O within 4 Å", "neighbours_(and_how_many_O_each_metal_has)": "Ga at 1.88 Å (4 O), Zn at 2.07 Å (4 O), In at 2.25 Å (6 O), In at 2.37 Å (5 O)", "from_the_defect_Å": 2.31, "in_the_perfect_film": "Ga at 1.80 Å (5 O), Zn at 1.94 Å (4 O), In at 2.08 Å (6 O)", "moved_from_there_Å": 0.79, "initial-state_shift_in_r²SCAN_eV": 0.69, "of_which_the_change_from_the_perfect_film_eV": 1.19, "absorption_in_the_perfect_film": {"cross-section_in_Mb_at_every_0.5_eV_from_528_eV": {"r²SCAN, whole hole": "0.00 0.00 0.00 0.00 0.00 0.02 0.05 0.11 0.18 0.26 0.39 0.65 0.99 1.18 1.03 0.85 0.75 0.73 0.79 0.85 0.88 0.82 0.70 0.59 0.52 0.51 0.54 0.51 0.45 0.42 0.37 0.32 0.32 0.33 0.32 0.30 0.28 0.29 0.32 0.31 0.30", "r²SCAN, half a hole": "0.00 0.00 0.00 0.01 0.02 0.05 0.10 0.15 0.18 0.21 0.30 0.48 0.77 1.02 1.09 0.96 0.85 0.89 0.94 1.00 1.06 1.04 0.90 0.75 0.71 0.74 0.73 0.65 0.59 0.52 0.45 0.43 0.43 0.41 0.37 0.33 0.33 0.36 0.35 0.33 0.34", "LAK, whole hole": "0.00 0.00 0.00 0.00 0.00 0.02 0.06 0.12 0.18 0.26 0.38 0.65 1.00 1.16 1.01 0.83 0.74 0.72 0.78 0.84 0.86 0.78 0.67 0.56 0.49 0.48 0.50 0.49 0.44 0.41 0.36 0.32 0.31 0.32 0.31 0.29 0.27 0.28 0.31 0.30 0.30"}, "peaks_in_eV_(and_Mb)": {"r²SCAN, whole hole": "534.5 (1.18), 537.9 (0.88)", "r²SCAN, half a hole": "534.9 (1.09), 538.2 (1.06), 540.7 (0.75)", "LAK, whole hole": "534.5 (1.16), 537.9 (0.86)"}, "edge_eV": {"r²SCAN, whole hole": 532.43, "r²SCAN, half a hole": 532.76, "LAK, whole hole": 532.45}, "mean_energy_eV": {"r²SCAN, whole hole": 538.55, "r²SCAN, half a hole": 538.91, "LAK, whole hole": 538.51}}, "absorption_with_the_defect": {"cross-section_in_Mb_at_every_0.5_eV_from_528_eV": {"r²SCAN, whole hole": "0.00 0.00 0.00 0.00 0.01 0.05 0.14 0.26 0.39 0.48 0.64 0.83 0.97 1.06 0.80 0.58 0.67 0.83 0.94 1.04 0.97 0.75 0.60 0.51 0.46 0.46 0.44 0.40 0.40 0.42 0.40 0.32 0.28 0.26 0.27 0.30 0.31 0.29 0.27 0.28 0.29", "r²SCAN, half a hole": "0.00 0.00 0.00 0.00 0.03 0.12 0.25 0.35 0.36 0.45 0.65 0.81 1.00 1.07 0.78 0.65 0.75 0.89 1.13 1.34 1.20 0.97 0.80 0.68 0.64 0.63 0.56 0.53 0.56 0.56 0.46 0.38 0.34 0.34 0.36 0.36 0.34 0.31 0.31 0.32 0.30", "LAK, whole hole": "0.00 0.00 0.00 0.00 0.02 0.08 0.17 0.27 0.38 0.47 0.63 0.81 0.98 1.05 0.76 0.56 0.65 0.82 0.92 1.00 0.90 0.69 0.57 0.50 0.45 0.44 0.42 0.38 0.38 0.41 0.40 0.33 0.28 0.26 0.27 0.29 0.30 0.29 0.27 0.27 0.28"}, "peaks_in_eV_(and_Mb)": {"r²SCAN, whole hole": "534.4 (1.06), 537.6 (1.05), 546.0 (0.31)", "r²SCAN, half a hole": "534.3 (1.09), 537.5 (1.34)", "LAK, whole hole": "534.3 (1.07), 537.5 (1.00), 542.6 (0.41), 546.0 (0.30)"}, "edge_eV": {"r²SCAN, whole hole": 531.45, "r²SCAN, half a hole": 530.98, "LAK, whole hole": 531.41}, "mean_energy_eV": {"r²SCAN, whole hole": 538.13, "r²SCAN, half a hole": 538.33, "LAK, whole hole": 538.09}}, "change_from_the_perfect_film_eV": {"edge": {"r²SCAN, whole hole": -0.98, "r²SCAN, half a hole": -1.78, "LAK, whole hole": -1.04}, "mean energy": {"r²SCAN, whole hole": -0.42, "r²SCAN, half a hole": -0.58, "LAK, whole hole": -0.42}}, "run_times": ["r²SCAN ground state, with core levels and field gradients, in VASP, 2 runs (160 to 161 atoms): 622 to 639 s each on 16 vCPUs (AMD EPYC).", "r²SCAN single point with a core hole, and its absorption at that density, in VASP, 2 runs (160 to 161 atoms): 1,365 to 1,925 s each on 16 vCPUs (AMD EPYC).", "r²SCAN single point with half a core hole, and its absorption at that density, in VASP, 2 runs (160 to 161 atoms): 2,434 to 2,994 s each on 16 vCPUs (AMD EPYC).", "LAK single point with a core hole, and its absorption at that density, in VASP, 2 runs (160 to 161 atoms): 1,668 to 2,458 s each on 16 vCPUs (AMD EPYC).", "LAK ground state, with core levels and field gradients, in VASP, 2 runs (160 to 161 atoms): 600 to 836 s each on 16 vCPUs (AMD EPYC, Intel Xeon)."]}